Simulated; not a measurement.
{"formula": "Ca2CoNb2O8", "space_group": "C2/c", "property": "refractive index and optical absorption", "method": {"name": "r²SCAN+U by independent particles, moved to HSE06's gap, without excitons, local fields, phonons or spin–orbit coupling", "program": "dft", "known_error": "We have no test on magnets, and in our tests on 54 other crystals with direct gaps over 1.2 eV, it missed the refractive index measured below the gap by 3% on average."}, "notes": ["In a magnet one shift for all transitions is crude, and those within an ion's own shell, which colour many such crystals, are missing.", "The onsets share the error of HSE06's gap. In our tests on 44 magnetic insulators of 3d metals, HSE06 missed the measured gap, mostly an edge of absorption, by 0.7 eV on average, and was usually too wide.", "Coordinates of k are in the reciprocal axes of the conventional cell.", "The remaining notes are on the crystal's structure and ground state.", "In our tests on oxides, the gap in r²SCAN with a U missed measured ones by 0.5 eV on average, and was about as often too wide as too narrow.", "r²SCAN+U can choose the wrong magnetic order, or give one to a crystal that really has none."], "caution": "The crystal's structure or ground state is in some doubt; see the notes after the results.", "structure": {"cell": {"a": 18.774, "b": 6.208, "c": 5.448, "beta": 91.2}, "sites": [["Ca", "8f", 0.2082, 0.1914, 0.244], ["Co", "4e", 0, 0.1366, 0.25], ["Nb", "8f", 0.1101, 0.3436, 0.7612], ["O", "8f", 0.0557, 0.1449, 0.5868], ["O", "8f", 0.0694, 0.372, 0.0966], ["O", "8f", 0.1826, 0.4437, 0.518], ["O", "8f", 0.1827, 0.1442, 0.8466]], "relaxed_in": "r²SCAN+U (U = 2.3 eV on Co)", "starting_structure": "a calculated one from the Materials Project"}, "values": {"refractive_index_at_long_wavelengths": 2.1, "electronic_permittivity": 4.43, "refractive_index_at_589_nm": 2.16, "refractive_index_at_589_nm_by_polarisation": {"at 24° from a": 2.13, "along b": 2.16, "at 25° from c": 2.2}, "birefringence_at_long_wavelengths": 0.059, "birefringence_at_589_nm": 0.064, "abbe_number": 27, "onset_of_direct_absorption_at_1_per_μm_eV": 4.17, "onset_above_band_gap_eV": 0.22, "onset_of_direct_absorption_at_10_per_μm_eV": 4.59, "direct_absorption_at_589_nm_per_μm": 0, "efficiency_of_an_ideal_solar_cell_0.5_μm_thick_by_direct_absorption_percent": 0.0}, "ground_state": {"method": "r²SCAN+U", "program": "dft", "energy_above_hull_meV_per_atom": 99, "magnetic_order": "ferromagnetic", "kind_of_order_is_decided_in_this_method": false}, "notes_on_the_results": {"notes": ["Every transition is moved up by 0.84 eV, which makes the least direct gap 4.01 eV, as in HSE06. The band gap in HSE06 is 3.95 eV, and without phonons nothing is absorbed between the two.", "The transition across r²SCAN+U's least direct gap, at the zone-boundary point k = (1, 0, 0), is forbidden or nearly so: its Kane energy 2|p|²/m is under 0.01 eV. The first transition at that point whose mean Kane energy is 1 eV or more lies 1.51 eV higher.", "Some polarisation reaches 1 per μm at 4.06 eV, and at 4.44 eV all of them do, a spread of 0.39 eV. The first polarisation lies along b and the last at 33° from a, 90° apart. In between, the strongest absorption falls back to 1.4 per μm, at 4.27 eV.", "Up to 11 eV, the mean ε₂, smoothed by 0.1 eV, has peaks of 5.4 at 6.4 eV and 5.6 at 9.7 eV.", "The remaining notes are on the crystal's structure and ground state.", "The magnetic order is undecided, since the lowest states are too close to rank with confidence."]}, "run_times": {"this_property": ["HSE06 single point with band energies (26 atoms, 18 k-points, bands at 5 k-points, spin-polarised): 55 s on 16 vCPUs (AMD EPYC).", "r²SCAN+U single point with independent-particle optics (26 atoms, 120 k-points, 60-point k-mesh for the optics, 236 bands, k·p interpolation between the k-points, spin-polarised): 63 s on 16 vCPUs (AMD EPYC).", "r²SCAN+U single point with independent-particle optics (26 atoms, 120 k-points, 1 k-point for the optics, 90 empty bands, spin-polarised): 1.9 min on 16 vCPUs (Intel Xeon).", "Together these used 61 vCPU-minutes."]}}